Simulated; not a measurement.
{"material": "amorphous SiO₂/largely crystalline HfO₂ with an oxide layer of 75% Zr and 25% Na", "family": "dipole layers between amorphous silica and largely crystalline hafnia", "design": {"dopant": "Zr", "codopant": "Na", "share": 25}, "added_cations_1e14_per_cm2": {"Na": 1.81, "Zr": 5.44}, "method": "Learned potentials made this structure. NEP89 quenched the two films, and PET-MAD relaxed them, and then, with every mass set to 25 u, melted the middle of the stack at 5000 K, held it at 3200 K for 4.5 ps, cooled it to 1400 K in 9 ps and then to 100 K, and relaxed it. r²SCAN at 500 eV (PAW, Γ point, dipole correction) then relaxed it for up to 12 steps, towards 0.12 eV/Å. Atoms tagged 0 stayed where the potentials put them, and those tagged 2 moved as one body. The undoped stacks' and crystalline oxides' values were calculated beforehand in the DFT code, with the same PAW files. A threshold shift is the vacuum step of a blank, which is the same stack with a layer of HfO₂, less this stack's.", "check_against_measurements": "This method missed its check: for six elements, differences between mean shifts were 0.32 V off, where 0.25 was allowed and predicting no change gives 0.44. That supports a large change's direction, and not its size. The other quantities are unchecked. No measured shift was compared for Na. No measured shift was compared for Zr.", "limits": "There is no silicon channel, gate metal or fixed charge, and the layer was put at the interface by hand. The potentials have no explicit long-range electrostatics. PET-MAD's energies favour large dipoles more than r²SCAN's do, so it probably exaggerates differences between layers. The slab's free faces can set its gap. The melt's height is fixed by an assumed volume for each oxide, which the added thickness mostly repeats.", "note": "This is one small glass. Its step scatters from glass to glass by 0.6 to 1.2 V, depending on the layer, so only the mean of many is a prediction. A state's shares are as the DFT code divides it among the atoms, and another division would give other shares.", "zero_of_the_shifts": "The blank only adds HfO₂ to HfO₂, which should shift nothing, yet its vacuum step lies 0.26 ± 0.05 V from that of the stack with no layer, for an unknown cause. So the zero of these shifts is unsure by about that much, and those from the blank were mostly more negative than the measured ones.", "threshold_shift_of_all_cells_V": {"mean": -0.462, "standard_error": 0.076, "cells": 128, "mean_from_the_stack_with_no_layer": -0.198}, "r2SCAN": {"vacuum_step_hafnia_less_silica_eV": -1.02, "slab_gap_eV": 4.295, "highest_filled_state_shares": {"O": 0.95, "Si": 0.0, "Hf": 0.04, "Na": 0.0, "Zr": 0.0}, "lowest_empty_state_shares": {"O": 0.35, "Si": 0.01, "Hf": 0.08, "Na": 0.0, "Zr": 0.56}, "threshold_shift_V": -0.606, "largest_force_left_eV_per_angstrom": 0.08, "dopants": {"Na": {"effective_coordination_number": 3.3, "oxygen_bond_angstrom": 2.356, "share_of_its_oxygens_on_Si": 0.38, "share_of_its_oxygens_on_Hf": 0.62}, "Zr": {"effective_coordination_number": 5.55, "oxygen_bond_angstrom": 2.101, "share_of_its_oxygens_on_Si": 0.27, "share_of_its_oxygens_on_Hf": 0.69}}, "Si_O_Si_bridges": 44, "oxygens_on_one_Si": 8, "O_O_bonds": 0}, "structure_from_the_learned_potentials": {"cell_angstrom": [10.5, 10.5, 29.0], "elements": "O Si O O O O O O O O O O O Si Si Si O O Si Si O O O O Si Si O Si Si O Si O Si O O O O Si O Si Si O O O Si O O O O O Si O O O O O O O Si O Si O Si O O Si Si Si Si O O O O Hf O O O Hf O O O Hf O O Hf O O Hf Hf O O Hf O O O O Hf O O O O Hf Hf O Hf O Hf Hf O Hf O O O Hf O O Hf O O Hf O O O Hf Hf O Hf O O O O Hf Hf O O Hf O O O O O Hf O O Na Zr O O O O O O Na Zr O Zr O O Zr Zr Zr O O O O", "tags": "100110001110111100110010000011100110110001111101011010011110000111001100121121222111221122211111122121222221211212221121221121112212211221112221111111111111111111111", "positions_angstrom": [[7.768, 9.568, 12.372], [8.002, 7.991, 6.138], [7.133, 3.147, 7.508], [7.773, 6.566, 9.486], [2.313, 5.79, 14.416], [8.863, 3.274, 5.601], [6.727, 7.056, 5.751], [1.797, 2.548, 8.587], [7.429, 7.108, 11.976], [3.238, 4.37, 10.459], [4.027, 4.763, 12.843], [3.029, 1.208, 6.673], [0.914, 0.868, 13.38], [3.834, 10.186, 13.545], [0.238, 4.644, 11.307], [2.535, 4.489, 13.51], [7.755, 9.486, 5.476], [6.931, 1.698, 5.252], [4.571, 4.406, 11.356], [2.87, 8.454, 11.616], [6.109, 5.636, 7.884], [7.339, 0.576, 7.612], [10.236, 3.328, 10.474], [2.779, 5.827, 8.489], [5.842, 5.8, 6.296], [6.678, 1.872, 8.379], [9.803, 2.257, 8.056], [6.895, 0.259, 6.053], [4.921, 8.985, 9.495], [2.482, 3.128, 14.364], [8.157, 5.738, 12.549], [10.271, 7.116, 8.269], [10.006, 3.238, 6.738], [3.797, 9.258, 10.596], [5.549, 5.449, 10.564], [5.298, 10.439, 6.055], [7.634, 1.98, 12.456], [6.981, 2.936, 11.363], [10.113, 4.796, 7.184], [2.876, 5.554, 6.889], [8.895, 7.682, 8.927], [7.192, 2.243, 9.882], [7.055, 1.245, 15.702], [6.383, 9.204, 10.242], [7.608, 8.553, 11.18], [3.187, 0.637, 12.365], [8.03, 8.326, 7.722], [0.876, 5.534, 10.132], [1.516, 6.285, 6.304], [3.622, 8.622, 13.078], [1.558, 0.47, 11.948], [4.183, 9.732, 8.221], [5.369, 0.022, 13.997], [0.881, 2.665, 6.089], [4.234, 6.1, 6.166], [8.983, 8.6, 10.25], [1.462, 9.296, 11.774], [2.776, 6.944, 11.07], [2.451, 5.719, 10.027], [3.01, 3.944, 6.696], [10.464, 6.344, 6.845], [6.355, 4.455, 5.481], [4.367, 0.51, 7.259], [9.676, 5.625, 12.001], [0.941, 1.114, 10.55], [6.17, 6.274, 9.321], [2.219, 2.569, 7.008], [7.271, 3.165, 5.896], [0.407, 2.27, 9.417], [5.086, 7.456, 9.089], [9.401, 7.14, 5.839], [5.075, 1.674, 8.161], [0.212, 9.916, 19.484], [9.027, 10.012, 23.32], [8.862, 9.938, 17.689], [3.514, 7.531, 16.419], [5.527, 8.548, 21.927], [9.079, 5.941, 19.626], [2.027, 0.771, 21.74], [2.028, 3.296, 21.929], [7.278, 0.805, 23.696], [0.37, 8.944, 17.663], [9.215, 7.363, 18.134], [0.2, 7.603, 15.924], [7.276, 7.43, 22.217], [3.776, 6.056, 23.688], [5.55, 7.296, 18.266], [1.958, 0.672, 19.555], [2.028, 10.013, 23.322], [3.778, 8.864, 23.748], [9.025, 0.765, 21.738], [5.516, 0.513, 19.623], [7.3, 1.978, 20.078], [0.182, 5.07, 16.257], [3.187, 10.463, 15.012], [7.375, 7.214, 20.007], [7.227, 3.34, 18.488], [3.778, 0.806, 23.692], [2.028, 8.546, 21.93], [5.522, 4.408, 18.024], [5.528, 6.022, 21.735], [1.935, 5.875, 19.632], [3.777, 2.181, 22.221], [9.027, 3.291, 21.932], [5.528, 4.765, 23.317], [7.274, 3.615, 23.747], [3.776, 7.432, 22.219], [9.169, 0.858, 16.25], [7.276, 8.864, 23.744], [7.327, 8.363, 18.228], [3.759, 1.964, 19.944], [0.279, 3.612, 23.747], [0.224, 4.644, 19.382], [5.528, 10.014, 23.32], [9.029, 8.543, 21.929], [0.275, 6.054, 23.697], [9.066, 0.669, 19.62], [3.695, 4.678, 19.792], [9.031, 6.015, 21.736], [3.711, 8.409, 18.276], [2.022, 6.02, 21.738], [3.778, 3.615, 23.747], [10.495, 2.381, 15.884], [1.894, 6.34, 16.251], [0.277, 7.426, 22.222], [8.236, 5.816, 14.181], [5.46, 5.801, 19.616], [7.283, 4.692, 19.92], [0.278, 8.862, 23.748], [7.277, 6.056, 23.688], [3.703, 2.091, 16.411], [2.027, 4.764, 23.32], [7.276, 2.178, 22.222], [0.255, 7.02, 20.225], [0.224, 1.815, 20.159], [0.278, 2.178, 22.221], [5.527, 3.298, 21.926], [1.786, 2.224, 18.136], [2.307, 4.766, 17.631], [3.868, 9.922, 19.805], [5.53, 0.772, 21.74], [9.028, 4.763, 23.321], [0.275, 0.803, 23.692], [1.73, 7.338, 18.192], [0.209, 9.122, 14.064], [8.968, 6.323, 16.078], [8.979, 10.436, 14.542], [5.662, 1.866, 18.053], [7.501, 4.407, 11.852], [7.454, 7.617, 16.307], [1.353, 4.283, 12.409], [8.974, 2.125, 18.045], [5.439, 7.047, 15.387], [0.234, 3.605, 17.613], [3.683, 7.181, 20.004], [5.126, 0.746, 16.204], [5.355, 3.006, 11.46], [8.572, 4.773, 17.648], [1.761, 1.509, 15.218], [3.737, 3.221, 18.264], [7.367, 0.479, 13.631], [7.232, 9.937, 19.617], [0.492, 10.4, 16.23], [5.339, 9.783, 17.581], [2.236, 9.843, 17.967]]}, "structure_after_r2SCAN": {"cell_angstrom": [10.5, 10.5, 29.0], "elements": "O Si O O O O O O O O O O O Si Si Si O O Si Si O O O O Si Si O Si Si O Si O Si O O O O Si O Si Si O O O Si O O O O O Si O O O O O O O Si O Si O Si O O Si Si Si Si O O O O Hf O O O Hf O O O Hf O O Hf O O Hf Hf O O Hf O O O O Hf O O O O Hf Hf O Hf O Hf Hf O Hf O O O Hf O O Hf O O Hf O O O Hf Hf O Hf O O O O Hf Hf O O Hf O O O O O Hf O O Na Zr O O O O O O Na Zr O Zr O O Zr Zr Zr O O O O", "tags": "100110001110111100110010000011100110110001111101011010011110000111001100121121222111221122211111122121222221211212221121221121112212211221112221111111111111111111111", "positions_angstrom": [[7.851, 9.696, 12.279], [8.002, 7.991, 6.138], [7.133, 3.147, 7.508], [7.798, 6.52, 9.454], [2.197, 5.684, 14.473], [8.863, 3.274, 5.601], [6.727, 7.056, 5.751], [1.797, 2.548, 8.587], [7.237, 7.24, 11.799], [3.1, 4.305, 10.435], [3.87, 4.719, 12.8], [3.029, 1.208, 6.673], [0.541, 0.732, 13.234], [3.457, 10.191, 13.476], [0.078, 4.749, 11.201], [2.352, 4.468, 13.442], [7.755, 9.486, 5.476], [6.931, 1.698, 5.252], [4.446, 4.377, 11.312], [2.686, 8.429, 11.526], [6.109, 5.636, 7.884], [7.339, 0.576, 7.612], [10.178, 3.366, 10.432], [2.779, 5.827, 8.489], [5.842, 5.8, 6.296], [6.678, 1.872, 8.379], [9.803, 2.257, 8.056], [6.895, 0.259, 6.053], [4.895, 9.018, 9.508], [2.141, 3.022, 14.094], [7.97, 5.854, 12.359], [10.271, 7.116, 8.269], [10.006, 3.238, 6.738], [3.762, 9.193, 10.619], [5.413, 5.426, 10.501], [5.298, 10.439, 6.055], [7.524, 2.068, 12.492], [6.9, 2.968, 11.334], [10.113, 4.796, 7.184], [2.876, 5.554, 6.889], [8.895, 7.682, 8.927], [7.159, 2.239, 9.884], [6.563, 1.522, 15.455], [6.331, 9.408, 10.211], [7.552, 8.708, 11.094], [2.872, 0.614, 12.257], [8.03, 8.326, 7.722], [0.775, 5.554, 10.001], [1.516, 6.285, 6.304], [3.257, 8.613, 13.066], [1.272, 0.398, 11.829], [4.183, 9.732, 8.221], [5.01, -0.02, 13.855], [0.881, 2.665, 6.089], [4.234, 6.1, 6.166], [8.937, 8.66, 10.195], [1.262, 9.242, 11.528], [2.677, 6.901, 11.035], [2.359, 5.68, 9.996], [3.01, 3.944, 6.696], [10.464, 6.344, 6.845], [6.355, 4.455, 5.481], [4.367, 0.51, 7.259], [9.496, 5.769, 11.819], [0.733, 1.074, 10.435], [6.175, 6.263, 9.33], [2.219, 2.569, 7.008], [7.271, 3.165, 5.896], [0.362, 2.299, 9.381], [5.17, 7.506, 9.117], [9.401, 7.14, 5.839], [5.075, 1.674, 8.161], [-0.395, 10.087, 19.262], [8.394, 10.175, 23.08], [8.267, 10.147, 17.496], [2.889, 7.775, 16.202], [4.893, 8.712, 21.687], [8.466, 6.128, 19.386], [1.393, 0.935, 21.5], [1.394, 3.46, 21.689], [6.644, 0.969, 23.456], [-0.236, 9.11, 17.442], [8.622, 7.564, 17.887], [-0.346, 7.779, 15.68], [6.642, 7.593, 21.977], [3.142, 6.22, 23.448], [4.917, 7.479, 18.057], [1.338, 0.843, 19.328], [1.394, 10.177, 23.082], [3.145, 9.028, 23.508], [8.392, 0.929, 21.497], [4.935, 0.68, 19.399], [6.689, 2.152, 19.839], [-0.371, 5.25, 16.031], [2.825, 10.576, 14.916], [6.758, 7.381, 19.748], [6.632, 3.531, 18.258], [3.144, 0.969, 23.452], [1.394, 8.71, 21.689], [4.906, 4.581, 17.803], [4.894, 6.186, 21.495], [1.316, 6.033, 19.408], [3.143, 2.344, 21.981], [8.393, 3.455, 21.692], [4.894, 4.929, 23.077], [6.64, 3.779, 23.507], [3.142, 7.596, 21.978], [8.616, 1.082, 16.081], [6.642, 9.027, 23.504], [6.693, 8.537, 17.974], [3.146, 2.127, 19.711], [-0.355, 3.776, 23.507], [-0.399, 4.823, 19.146], [4.894, 10.178, 23.08], [8.395, 8.706, 21.689], [-0.359, 6.217, 23.457], [8.453, 0.831, 19.393], [3.084, 4.838, 19.597], [8.397, 6.179, 21.496], [3.096, 8.587, 18.062], [1.388, 6.184, 21.498], [3.144, 3.779, 23.506], [9.995, 2.548, 15.633], [1.342, 6.508, 16.048], [-0.357, 7.59, 21.982], [7.933, 5.946, 13.973], [4.838, 5.966, 19.385], [6.669, 4.863, 19.691], [-0.356, 9.026, 23.508], [6.643, 6.22, 23.448], [3.116, 2.185, 16.283], [1.393, 4.928, 23.08], [6.642, 2.342, 21.982], [-0.369, 7.196, 19.979], [-0.398, 1.987, 19.92], [-0.356, 2.341, 21.981], [4.893, 3.462, 21.686], [1.172, 2.388, 17.911], [1.71, 4.938, 17.449], [3.291, 10.089, 19.562], [4.896, 0.936, 21.5], [8.394, 4.927, 23.08], [-0.359, 0.967, 23.452], [1.124, 7.495, 17.964], [-0.532, 9.202, 13.742], [8.423, 6.515, 15.892], [8.302, 10.314, 14.635], [5.106, 2.042, 17.826], [7.391, 4.474, 11.704], [6.81, 7.709, 16.084], [1.175, 4.522, 12.337], [8.4, 2.329, 17.827], [4.721, 7.144, 15.09], [-0.35, 3.781, 17.379], [3.047, 7.342, 19.771], [4.654, 0.944, 16.018], [5.268, 2.997, 11.427], [7.979, 4.96, 17.418], [1.286, 1.552, 15.129], [3.128, 3.392, 18.064], [6.954, 0.494, 13.484], [6.632, 10.094, 19.413], [-0.065, 10.593, 16.045], [4.833, 9.96, 17.359], [1.624, 10.016, 17.762]]}, "run_times": ["melt and quench of 2 cells with the learned potential PET-MAD, 64 runs (165 atoms): 2,110 to 6,546 s each on 4 vCPUs (AMD EPYC, Intel Xeon).", "r²SCAN relaxation, 128 runs (165 atoms): 109 to 1,124 s each on 16 vCPUs (AMD EPYC, Intel Xeon).", "HSE06 single point, 4 runs (165 atoms): 453 to 757 s each on 16 vCPUs (AMD EPYC)."]}